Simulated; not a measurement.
{"formula": "MnNiPtZn", "space_group": "I-4m2", "property": "electric field gradients and quadrupole couplings", "method": {"name": "r²SCAN", "program": "our DFT code", "known_error": "These runs use our DFT code's usual PAW data, as the ground state did."}, "notes": ["The gradients are for atoms at rest. Vzz is the tensor's principal value of largest size. A coupling is the size of eQVzz/h, for the isotope's tabulated quadrupole moment Q (Stone, IAEA, INDC(NDS)-0833, 2021).", "Spin–orbit coupling is left out, which can move the gradients at and beside Pt. In our tests it moved some heavy elements' by next to nothing, and Bi's in Bi₂Se₃ by over half.", "We haven't compared a gradient at Pt with measurement, so the known error doesn't cover it.", "The gradients are those of the magnetic state, whose order, uneven filling of the orbitals or slight distortion can give a site a gradient or an asymmetry that the structure's symmetry forbids. Where it makes a site's atoms differ, the largest is given. An NQR line leaves out the hyperfine field of that order, which would split it.", "The remaining notes are on the crystal's structure and ground state.", "r²SCAN can give a metal moments that are too large, or that the real one lacks, and can choose the wrong order."], "caution": "Some of these results are doubtful; see the notes after them.", "values": {"sites": {"Mn": {"Vzz_1e21_V_per_m2": -1.85, "asymmetry": 0.0, "isotope": "55Mn", "quadrupole_coupling_size_MHz": 14.8, "highest_NQR_line_MHz": 4.44}, "Ni": {"Vzz_1e21_V_per_m2": 2.46, "asymmetry": 0.0, "isotope": "61Ni", "quadrupole_coupling_size_MHz": 9.65, "highest_NQR_line_MHz": 4.83}, "Pt": {"Vzz_1e21_V_per_m2": 10.6, "asymmetry": 0.0, "Vzz_axis": "along c"}, "Zn": {"Vzz_1e21_V_per_m2": -1.02, "asymmetry": 0.0, "isotope": "67Zn", "quadrupole_coupling_size_MHz": 3.01, "highest_NQR_line_MHz": 0.902}}}, "structure": {"cell": {"a": 3.882, "c": 7.014}, "sites": [["Mn", "2a", 0, 0, 0], ["Ni", "2c", 0, 0.5, 0.25], ["Pt", "2d", 0, 0.5, 0.75], ["Zn", "2b", 0, 0, 0.5]], "relaxed_in": "r²SCAN", "starting_structure": "a calculated one from the Open Quantum Materials Database"}, "ground_state": {"method": "r²SCAN", "program": "our DFT code", "energy_above_hull_meV_per_atom": 18, "magnetic_order": "antiferromagnetic"}, "notes_on_the_results": {"notes": ["By Löwdin's projections in our DFT code, Pt's d orbitals hold 9.21 electrons, and dxy + dx²−y² − (dxz + dyz)/2 − dz² is +0.01, with z along the axis of Vzz. These counts move charge from anions to cations, so they compare only between sites with like neighbours, and to about 0.03 electron. A positive imbalance makes Vzz more positive, but uneven p orbitals, which aren't counted, often outweigh it.", "The gradient at Pt is what is left of large parts that cancel.", "The gradient at Ni is less sure than the known error says. In our repeats of gradients over 0.3 × 10²¹ V/m² that passed our other checks, our DFT code's and VASP's sizes differed by over a quarter at 17 of 48 sites of Ni, against 4% of the sites of most other elements.", "At Mn, Ni and Zn, a coarser mesh of k-points may change the gradient by up to a quarter, or by 0.04 × 10²¹ V/m² where it is small."]}, "run_times": {"this_property": ["Our DFT code, r²SCAN single point with electric field gradients (8 atoms, 3,600 k-points, spin-polarised): 45 s on 16 vCPUs (Intel Xeon).", "Our DFT code, r²SCAN single point with electric field gradients on a coarser k-mesh as a check (8 atoms, 1,728 k-points, spin-polarised): 98 s on 4 vCPUs (Intel Xeon).", "Our DFT code, r²SCAN single point (8 atoms, 810 k-points, spin-polarised): 96 s on 4 vCPUs (AMD EPYC).", "Together these used 25 vCPU-minutes."]}}